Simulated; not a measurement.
{"material": "amorphous Y₀.₇Hf₀.₃O₁N₀.₄₃ on 4H-SiC", "family": "amorphous insulators on GaN and silicon carbide", "design": {"channel": "4H-SiC", "host": "Y", "guest": "Hf", "share": 0.3, "nitrogen": 0.3}, "what": "one periodic stack of amorphous Y₀.₇Hf₀.₃O₁N₀.₄₃ and 4H-SiC(0001), with two interfaces", "formula": "Hf12Y28C120H24N20O48Si120", "method": "Quenched from the melt with the learned potential PET-MAD, and partly relaxed in r²SCAN with the channel's inner planes held. The barriers use this stack's line-up, HSE06 edges for the channel, and dielectric-dependent PBE0 edges for the vibrating glass. The channel is two mirrored halves, whose backs are capped with hydrogen and face each other across a gap.", "check_against_measurements": {"summary": "Barriers for holes were compared with 18 photoemission values from three groups, mostly of simple oxides on GaN. A change of insulator within one group's values was 0.63 eV off, against 1.03 eV for predicting no change, but among the metal oxides alone it was hardly better than predicting no change. Barriers for electrons failed the same check (1.6 eV off, no better than no change), and oxynitrides, the interface's own dipole and the other properties are unchecked.", "properties": {"barrier for holes": {"bar": "missed, with an error in a change of 0.63 eV, where 0.5 was allowed and predicting no change gives 1.03", "least_change_taken_as_resolved": "0.65 eV"}}, "failed": {"barrier for electrons": "an error in a change of 1.63 eV, against a bar of 0.50 and 1.60 for predicting no change"}}, "known_limit": "Against 12 measured cases on GaN and SiC, ten of this method's conduction edges were within about 0.8 eV, as often high as low. MgO's was about 3 eV too low, and that of an oxide of Al and Ti 1.5 eV too high. So a change in the barrier for electrons between insulators was no better than predicting none.", "caveats": ["By our own rule, a cell is partly crystallised if its cations' strongest Bragg peak is over half a perfect crystal's. Glassy ones have 0.15 to 0.4 of it, and some lie between.", "The hybrid's gaps of these glasses can miss those of real films by about 2 eV either way. Silica's is 9.9 eV against a measured 8.9 (Afanas'ev and Stesmans, 2000), and MgO's barriers on GaN are 2.3 eV for holes and 0.1 for electrons, against a measured 1.2 and 2.8 (Supardan and colleagues, 2019)."], "quench_ps": 13.8, "partly_crystallised": false, "strongest_bragg_peak_of_the_cations": 0.263, "barriers_ev": {"electrons": -0.487, "holes": 1.286}, "r2scan_gap_at_one_k_point_ev": 1.566, "largest_force_left_ev_angstrom": 0.335, "structure_from_learned_potential": {"lattice_angstrom": [[9.228, 5.328, 0.0], [-9.228, 5.328, 0.0], [0.0, 0.0, 46.705]], "sites_fractional": [["Si", 0.9945, 0.4927, 0.5874], ["Si", 0.1719, 0.8543, 0.5879], ["Si", 0.9847, 0.9902, 0.5871], ["Si", 0.1655, 0.3273, 0.5866], ["Si", 0.3255, 0.6657, 0.591], ["Si", 0.3392, 0.1756, 0.5839], ["Si", 0.5074, 0.5099, 0.5866], ["Si", 0.6638, 0.8408, 0.586], ["Si", 0.5012, 0.0029, 0.5863], ["Si", 0.663, 0.335, 0.5848], ["Si", 0.8411, 0.6662, 0.5857], ["Si", 0.8289, 0.1682, 0.5865], ["C", 0.1631, 0.672, 0.5764], ["C", 0.3395, 0.008, 0.5725], ["C", 0.1625, 0.1608, 0.5734], ["C", 0.3324, 0.5018, 0.5755], ["C", 0.4922, 0.8309, 0.5742], ["C", 0.5021, 0.3424, 0.5716], ["C", 0.6735, 0.6753, 0.5737], ["C", 0.8288, 0.0035, 0.5724], ["C", 0.6646, 0.1685, 0.5725], ["C", 0.8324, 0.4975, 0.5723], ["C", 0.0005, 0.8353, 0.5724], ["C", 0.0008, 0.331, 0.5733], ["Si", 0.1662, 0.668, 0.5343], ["Si", 0.3343, 0.0008, 0.5324], ["Si", 0.1652, 0.1651, 0.5329], ["Si", 0.3329, 0.5008, 0.5338], ["Si", 0.4976, 0.8322, 0.5333], ["Si", 0.5005, 0.3352, 0.532], ["Si", 0.6682, 0.6684, 0.533], ["Si", 0.8328, 0.0007, 0.5326], ["Si", 0.6662, 0.1666, 0.5324], ["Si", 0.8335, 0.4997, 0.5324], ["Si", 0.0003, 0.8336, 0.5326], ["Si", 0.0002, 0.3328, 0.5329], ["C", 0.1667, 0.5, 0.5195], ["C", 0.3333, 0.8333, 0.5195], ["C", 0.1667, 1.0, 0.5195], ["C", 0.3333, 0.3333, 0.5195], ["C", 0.5, 0.6667, 0.5195], ["C", 0.5, 0.1667, 0.5195], ["C", 0.6667, 0.5, 0.5195], ["C", 0.8333, 0.8333, 0.5195], ["C", 0.6667, 1.0, 0.5195], ["C", 0.8333, 0.3333, 0.5195], ["C", 0.0, 0.6667, 0.5195], ["C", 0.0, 0.1667, 0.5195], ["Si", 0.1667, 0.5, 0.4789], ["Si", 0.3333, 0.8333, 0.4789], ["Si", 0.1667, 1.0, 0.4789], ["Si", 0.3333, 0.3333, 0.4789], ["Si", 0.5, 0.6667, 0.4789], ["Si", 0.5, 0.1667, 0.4789], ["Si", 0.6667, 0.5, 0.4789], ["Si", 0.8333, 0.8333, 0.4789], ["Si", 0.6667, 1.0, 0.4789], ["Si", 0.8333, 0.3333, 0.4789], ["Si", 0.0, 0.6667, 0.4789], ["Si", 0.0, 0.1667, 0.4789], ["C", 0.1667, 0.6667, 0.4654], ["C", 0.3333, 0.0, 0.4654], ["C", 0.1667, 0.1667, 0.4654], ["C", 0.3333, 0.5, 0.4654], ["C", 0.5, 0.8333, 0.4654], ["C", 0.5, 0.3333, 0.4654], ["C", 0.6667, 0.6667, 0.4654], ["C", 0.8333, 0.0, 0.4654], ["C", 0.6667, 0.1667, 0.4654], ["C", 0.8333, 0.5, 0.4654], ["C", 0.0, 0.8333, 0.4654], ["C", 0.0, 0.3333, 0.4654], ["Si", 0.1667, 0.6667, 0.425], ["Si", 0.3333, 0.0, 0.425], ["Si", 0.1667, 0.1667, 0.425], ["Si", 0.3333, 0.5, 0.425], ["Si", 0.5, 0.8333, 0.425], ["Si", 0.5, 0.3333, 0.425], ["Si", 0.6667, 0.6667, 0.425], ["Si", 0.8333, 0.0, 0.425], ["Si", 0.6667, 0.1667, 0.425], ["Si", 0.8333, 0.5, 0.425], ["Si", 0.0, 0.8333, 0.425], ["Si", 0.0, 0.3333, 0.425], ["C", 1.0, 0.5, 0.4117], ["C", 0.1667, 0.8333, 0.4117], ["C", 0.0, 0.0, 0.4117], ["C", 0.1667, 0.3333, 0.4117], ["C", 0.3333, 0.6667, 0.4117], ["C", 0.3333, 0.1667, 0.4117], ["C", 0.5, 0.5, 0.4117], ["C", 0.6667, 0.8333, 0.4117], ["C", 0.5, 1.0, 0.4117], ["C", 0.6667, 0.3333, 0.4117], ["C", 0.8333, 0.6667, 0.4117], ["C", 0.8333, 0.1667, 0.4117], ["Si", 1.0, 0.5, 0.3711], ["Si", 0.1667, 0.8333, 0.3711], ["Si", 0.0, 0.0, 0.3711], ["Si", 0.1667, 0.3333, 0.3711], ["Si", 0.3333, 0.6667, 0.3711], ["Si", 0.3333, 0.1667, 0.3711], ["Si", 0.5, 0.5, 0.3711], ["Si", 0.6667, 0.8333, 0.3711], ["Si", 0.5, 1.0, 0.3711], ["Si", 0.6667, 0.3333, 0.3711], ["Si", 0.8333, 0.6667, 0.3711], ["Si", 0.8333, 0.1667, 0.3711], ["C", 0.1667, 0.6667, 0.3576], ["C", 0.3333, 0.0, 0.3576], ["C", 0.1667, 0.1667, 0.3576], ["C", 0.3333, 0.5, 0.3576], ["C", 0.5, 0.8333, 0.3576], ["C", 0.5, 0.3333, 0.3576], ["C", 0.6667, 0.6667, 0.3576], ["C", 0.8333, 0.0, 0.3576], ["C", 0.6667, 0.1667, 0.3576], ["C", 0.8333, 0.5, 0.3576], ["C", 0.0, 0.8333, 0.3576], ["C", 0.0, 0.3333, 0.3576], ["H", 0.1667, 0.6667, 0.3347], ["H", 0.3333, 0.0, 0.3347], ["H", 0.1667, 0.1667, 0.3347], ["H", 0.3333, 0.5, 0.3347], ["H", 0.5, 0.8333, 0.3347], ["H", 0.5, 0.3333, 0.3347], ["H", 0.6667, 0.6667, 0.3347], ["H", 0.8333, 0.0, 0.3347], ["H", 0.6667, 0.1667, 0.3347], ["H", 0.8333, 0.5, 0.3347], ["H", 0.0, 0.8333, 0.3347], ["H", 0.0, 0.3333, 0.3347], ["Si", 0.0006, 0.501, 0.9984], ["Si", 0.1696, 0.8408, 0.9987], ["Si", 0.0003, 0.0077, 0.9989], ["Si", 0.1654, 0.3355, 0.9991], ["Si", 0.3356, 0.671, 0.0073], ["Si", 0.3323, 0.1659, 0.9988], ["Si", 0.5044, 0.504, 0.9986], ["Si", 0.6668, 0.8341, 0.9979], ["Si", 0.4977, 0.0005, 0.9977], ["Si", 0.6639, 0.3326, 0.9991], ["Si", 0.8346, 0.6713, 0.0019], ["Si", 0.8321, 0.1678, 0.9965], ["C", 0.167, 0.6705, 0.0125], ["C", 0.3341, 0.0023, 0.0133], ["C", 0.1686, 0.1713, 0.013], ["C", 0.3351, 0.5019, 0.0126], ["C", 0.5021, 0.8369, 0.0138], ["C", 0.4984, 0.3349, 0.0126], ["C", 0.6659, 0.6683, 0.0135], ["C", 0.8319, 0.002, 0.0126], ["C", 0.6657, 0.1672, 0.0123], ["C", 0.8334, 0.5011, 0.0132], ["C", 0.0026, 0.8389, 0.0132], ["C", 0.9995, 0.3345, 0.0125], ["Si", 0.166, 0.6675, 0.0542], ["Si", 0.3337, 0.001, 0.0535], ["Si", 0.1666, 0.1671, 0.0534], ["Si", 0.3338, 0.4995, 0.0543], ["Si", 0.5014, 0.8351, 0.0544], ["Si", 0.4999, 0.3334, 0.0533], ["Si", 0.6666, 0.667, 0.0537], ["Si", 0.8332, 0.0006, 0.053], ["Si", 0.6667, 0.1668, 0.0529], ["Si", 0.833, 0.4992, 0.0536], ["Si", 0.0008, 0.8351, 0.0536], ["Si", 0.9988, 0.3324, 0.0531], ["C", 0.1667, 0.5, 0.0673], ["C", 0.3333, 0.8333, 0.0673], ["C", 0.1667, 1.0, 0.0673], ["C", 0.3333, 0.3333, 0.0673], ["C", 0.5, 0.6667, 0.0673], ["C", 0.5, 0.1667, 0.0673], ["C", 0.6667, 0.5, 0.0673], ["C", 0.8333, 0.8333, 0.0673], ["C", 0.6667, 1.0, 0.0673], ["C", 0.8333, 0.3333, 0.0673], ["C", 0.0, 0.6667, 0.0673], ["C", 0.0, 0.1667, 0.0673], ["Si", 0.1667, 0.5, 0.1078], ["Si", 0.3333, 0.8333, 0.1078], ["Si", 0.1667, 1.0, 0.1078], ["Si", 0.3333, 0.3333, 0.1078], ["Si", 0.5, 0.6667, 0.1078], ["Si", 0.5, 0.1667, 0.1078], ["Si", 0.6667, 0.5, 0.1078], ["Si", 0.8333, 0.8333, 0.1078], ["Si", 0.6667, 1.0, 0.1078], ["Si", 0.8333, 0.3333, 0.1078], ["Si", 0.0, 0.6667, 0.1078], ["Si", 0.0, 0.1667, 0.1078], ["C", 0.1667, 0.6667, 0.1213], ["C", 0.3333, 0.0, 0.1213], ["C", 0.1667, 0.1667, 0.1213], ["C", 0.3333, 0.5, 0.1213], ["C", 0.5, 0.8333, 0.1213], ["C", 0.5, 0.3333, 0.1213], ["C", 0.6667, 0.6667, 0.1213], ["C", 0.8333, 0.0, 0.1213], ["C", 0.6667, 0.1667, 0.1213], ["C", 0.8333, 0.5, 0.1213], ["C", 0.0, 0.8333, 0.1213], ["C", 0.0, 0.3333, 0.1213], ["Si", 0.1667, 0.6667, 0.1617], ["Si", 0.3333, 0.0, 0.1617], ["Si", 0.1667, 0.1667, 0.1617], ["Si", 0.3333, 0.5, 0.1617], ["Si", 0.5, 0.8333, 0.1617], ["Si", 0.5, 0.3333, 0.1617], ["Si", 0.6667, 0.6667, 0.1617], ["Si", 0.8333, 0.0, 0.1617], ["Si", 0.6667, 0.1667, 0.1617], ["Si", 0.8333, 0.5, 0.1617], ["Si", 0.0, 0.8333, 0.1617], ["Si", 0.0, 0.3333, 0.1617], ["C", 1.0, 0.5, 0.1751], ["C", 0.1667, 0.8333, 0.1751], ["C", 0.0, 0.0, 0.1751], ["C", 0.1667, 0.3333, 0.1751], ["C", 0.3333, 0.6667, 0.1751], ["C", 0.3333, 0.1667, 0.1751], ["C", 0.5, 0.5, 0.1751], ["C", 0.6667, 0.8333, 0.1751], ["C", 0.5, 1.0, 0.1751], ["C", 0.6667, 0.3333, 0.1751], ["C", 0.8333, 0.6667, 0.1751], ["C", 0.8333, 0.1667, 0.1751], ["Si", 1.0, 0.5, 0.2156], ["Si", 0.1667, 0.8333, 0.2156], ["Si", 0.0, 0.0, 0.2156], ["Si", 0.1667, 0.3333, 0.2156], ["Si", 0.3333, 0.6667, 0.2156], ["Si", 0.3333, 0.1667, 0.2156], ["Si", 0.5, 0.5, 0.2156], ["Si", 0.6667, 0.8333, 0.2156], ["Si", 0.5, 1.0, 0.2156], ["Si", 0.6667, 0.3333, 0.2156], ["Si", 0.8333, 0.6667, 0.2156], ["Si", 0.8333, 0.1667, 0.2156], ["C", 0.1667, 0.6667, 0.2291], ["C", 0.3333, 0.0, 0.2291], ["C", 0.1667, 0.1667, 0.2291], ["C", 0.3333, 0.5, 0.2291], ["C", 0.5, 0.8333, 0.2291], ["C", 0.5, 0.3333, 0.2291], ["C", 0.6667, 0.6667, 0.2291], ["C", 0.8333, 0.0, 0.2291], ["C", 0.6667, 0.1667, 0.2291], ["C", 0.8333, 0.5, 0.2291], ["C", 0.0, 0.8333, 0.2291], ["C", 0.0, 0.3333, 0.2291], ["H", 0.1667, 0.6667, 0.2521], ["H", 0.3333, 0.0, 0.2521], ["H", 0.1667, 0.1667, 0.2521], ["H", 0.3333, 0.5, 0.2521], ["H", 0.5, 0.8333, 0.2521], ["H", 0.5, 0.3333, 0.2521], ["H", 0.6667, 0.6667, 0.2521], ["H", 0.8333, 0.0, 0.2521], ["H", 0.6667, 0.1667, 0.2521], ["H", 0.8333, 0.5, 0.2521], ["H", 0.0, 0.8333, 0.2521], ["H", 0.0, 0.3333, 0.2521], ["O", 0.0085, 0.0198, 0.9644], ["Y", 0.2646, 0.733, 0.845], ["Y", 0.9321, 0.2424, 0.7195], ["O", 0.8399, 0.2121, 0.6725], ["O", 0.2493, 0.8033, 0.675], ["O", 0.5865, 0.5557, 0.8095], ["Y", 0.8529, 0.5513, 0.7124], ["O", 0.1556, 0.3104, 0.9023], ["Y", 0.0051, 0.8567, 0.9392], ["N", 0.5383, 0.0425, 0.6804], ["O", 0.3091, 0.6571, 0.6268], ["O", 0.579, 0.2989, 0.7876], ["N", 0.8519, 0.7701, 0.6911], ["Y", 0.0691, 0.3609, 0.6573], ["O", 0.2532, 0.2527, 0.8396], ["O", 0.6702, 0.5534, 0.7356], ["O", 0.5096, 0.0084, 0.6225], ["Y", 0.3785, 0.6666, 0.6735], ["N", 0.1604, 0.4221, 0.705], ["O", 0.4568, 0.5129, 0.9005], ["N", 0.005, 0.5091, 0.9622], ["O", 0.1364, 0.8502, 0.9022], ["O", 0.6618, 0.3418, 0.9639], ["Y", 0.6514, 0.724, 0.7164], ["Hf", 0.6602, 0.9992, 0.9402], ["O", 0.6133, 0.8173, 0.6738], ["O", 0.0161, 0.3489, 0.7681], ["N", 0.2593, 0.5225, 0.8446], ["O", 0.6949, 0.8798, 0.9041], ["N", 0.4246, 0.4806, 0.6779], ["Y", 0.0652, 0.6828, 0.6436], ["O", 0.3559, 0.1998, 0.6189], ["Y", 0.6519, 0.9804, 0.8705], ["Hf", 0.8322, 0.5001, 0.9446], ["Y", 0.5128, 0.4408, 0.7675], ["O", 0.3309, 0.1604, 0.9636], ["N", 0.4921, 0.8746, 0.8331], ["Y", 0.1509, 0.3507, 0.8102], ["N", 0.9562, 0.9675, 0.6233], ["Hf", 0.1472, 0.1067, 0.6402], ["Y", 0.5802, 0.9617, 0.74], ["O", 0.2445, 0.6847, 0.7952], ["O", 0.3962, 0.0057, 0.7422], ["O", 0.0067, 0.8963, 0.7826], ["Y", 0.7973, 0.3177, 0.7746], ["O", 0.3743, 0.2738, 0.7347], ["Y", 0.7599, 0.7557, 0.6457], ["Y", 0.5402, 0.222, 0.709], ["Y", 0.2218, 0.067, 0.7586], ["O", 0.8615, 0.6587, 0.6207], ["O", 0.9861, 0.1106, 0.8131], ["Y", 0.1201, 0.0158, 0.8303], ["O", 0.7918, 0.9811, 0.7226], ["N", 0.5721, 0.0613, 0.9021], ["O", 0.6476, 0.3319, 0.6199], ["Hf", 0.3006, 0.4, 0.8724], ["O", 0.806, 0.1661, 0.6214], ["N", 0.4899, 0.9856, 0.962], ["N", 0.9778, 0.4665, 0.6234], ["N", 0.8304, 0.1672, 0.9599], ["Hf", 0.6786, 0.4441, 0.8248], ["O", 0.285, 0.0317, 0.8017], ["O", 0.1756, 0.3468, 0.9641], ["O", 0.8602, 0.5133, 0.8025], ["O", 0.409, 0.2219, 0.9051], ["O", 0.6175, 0.7935, 0.7643], ["Y", 0.3369, 0.3303, 0.9361], ["N", 0.0718, 0.149, 0.6781], ["Hf", 0.4967, 0.3715, 0.651], ["O", 0.8281, 0.6687, 0.9152], ["O", 0.7281, 0.5166, 0.863], ["Hf", 0.3666, 0.0059, 0.6534], ["Hf", 0.6709, 0.0148, 0.6531], ["O", 0.9638, 0.5098, 0.6763], ["Y", 0.9454, 0.642, 0.8819], ["N", 0.0802, 0.6711, 0.7399], ["Hf", 0.9813, 0.977, 0.7059], ["Y", 0.8665, 0.9916, 0.776], ["Y", 0.504, 0.0715, 0.8095], ["Hf", 0.2721, 0.3075, 0.7006], ["O", 0.3291, 0.4771, 0.7781], ["N", 0.8685, 0.4285, 0.9061], ["N", 0.1928, 0.9055, 0.6238], ["Y", 0.0527, 0.7159, 0.79], ["O", 0.0491, 0.1163, 0.7427], ["O", 0.8343, 0.6755, 0.9666], ["O", 0.3908, 0.7476, 0.7211], ["O", 0.5019, 0.5041, 0.9632], ["Y", 0.0052, 0.3375, 0.934], ["Hf", 0.2434, 0.8314, 0.7183], ["Y", 0.6272, 0.2882, 0.8894], ["O", 0.6562, 0.8567, 0.6208], ["O", 0.6205, 0.2389, 0.8415], ["Y", 0.4739, 0.6876, 0.8047], ["O", 0.683, 0.0796, 0.7798], ["N", 0.345, 0.1725, 0.6719], ["Y", 0.6326, 0.6779, 0.9286], ["N", 0.6653, 0.4063, 0.676], ["N", 0.7609, 0.3028, 0.729], ["O", 0.537, 0.5293, 0.6212], ["O", 0.1628, 0.2989, 0.6221], ["Hf", 0.7927, 0.3566, 0.6512], ["O", 0.1518, 0.9584, 0.7166], ["Y", 0.3581, 0.0142, 0.9294], ["O", 0.0797, 0.7778, 0.8376], ["O", 0.1711, 0.8495, 0.9638], ["N", 0.6525, 0.8278, 0.9623], ["Y", 0.2044, 0.5469, 0.7491]]}, "structure_after_r2scan": {"lattice_angstrom": [[9.228, 5.328, 0.0], [-9.228, 5.328, 0.0], [0.0, 0.0, 46.705]], "sites_fractional": [["Si", 0.9972, 0.4922, 0.5886], ["Si", 0.169, 0.8438, 0.5895], ["Si", 0.9858, 0.9878, 0.5865], ["Si", 0.1654, 0.323, 0.5885], ["Si", 0.3303, 0.6628, 0.5907], ["Si", 0.3395, 0.1724, 0.5846], ["Si", 0.5073, 0.5042, 0.5883], ["Si", 0.6632, 0.8372, 0.5852], ["Si", 0.5006, 0.9992, 0.5868], ["Si", 0.6645, 0.3322, 0.5847], ["Si", 0.8419, 0.6613, 0.5847], ["Si", 0.8283, 0.1651, 0.5865], ["C", 0.1655, 0.668, 0.5767], ["C", 0.3368, 0.0025, 0.5737], ["C", 0.1632, 0.1589, 0.5738], ["C", 0.3331, 0.4968, 0.5763], ["C", 0.4935, 0.8293, 0.5738], ["C", 0.5027, 0.3388, 0.5722], ["C", 0.6723, 0.6706, 0.5743], ["C", 0.8291, 0.001, 0.5724], ["C", 0.664, 0.1651, 0.5727], ["C", 0.8337, 0.4936, 0.5721], ["C", 0.0017, 0.832, 0.5725], ["C", 0.0015, 0.3287, 0.5744], ["Si", 0.1664, 0.6673, 0.5344], ["Si", 0.3337, 0.9997, 0.533], ["Si", 0.1654, 0.1649, 0.533], ["Si", 0.333, 0.4993, 0.5341], ["Si", 0.4978, 0.8322, 0.5331], ["Si", 0.5005, 0.3348, 0.5323], ["Si", 0.6677, 0.6674, 0.5331], ["Si", 0.8329, 0.0006, 0.5324], ["Si", 0.666, 0.1661, 0.5325], ["Si", 0.8338, 0.4988, 0.5324], ["Si", 0.001, 0.8333, 0.5327], ["Si", 0.0005, 0.3325, 0.5334], ["C", 0.1667, 0.5, 0.5195], ["C", 0.3333, 0.8333, 0.5195], ["C", 0.1667, 1.0, 0.5195], ["C", 0.3333, 0.3333, 0.5195], ["C", 0.5, 0.6667, 0.5195], ["C", 0.5, 0.1667, 0.5195], ["C", 0.6667, 0.5, 0.5195], ["C", 0.8333, 0.8333, 0.5195], ["C", 0.6667, 1.0, 0.5195], ["C", 0.8333, 0.3333, 0.5195], ["C", 0.0, 0.6667, 0.5195], ["C", 0.0, 0.1667, 0.5195], ["Si", 0.1667, 0.5, 0.4789], ["Si", 0.3333, 0.8333, 0.4789], ["Si", 0.1667, 1.0, 0.4789], ["Si", 0.3333, 0.3333, 0.4789], ["Si", 0.5, 0.6667, 0.4789], ["Si", 0.5, 0.1667, 0.4789], ["Si", 0.6667, 0.5, 0.4789], ["Si", 0.8333, 0.8333, 0.4789], ["Si", 0.6667, 1.0, 0.4789], ["Si", 0.8333, 0.3333, 0.4789], ["Si", 0.0, 0.6667, 0.4789], ["Si", 0.0, 0.1667, 0.4789], ["C", 0.1667, 0.6667, 0.4654], ["C", 0.3333, 0.0, 0.4654], ["C", 0.1667, 0.1667, 0.4654], ["C", 0.3333, 0.5, 0.4654], ["C", 0.5, 0.8333, 0.4654], ["C", 0.5, 0.3333, 0.4654], ["C", 0.6667, 0.6667, 0.4654], ["C", 0.8333, 0.0, 0.4654], ["C", 0.6667, 0.1667, 0.4654], ["C", 0.8333, 0.5, 0.4654], ["C", 0.0, 0.8333, 0.4654], ["C", 0.0, 0.3333, 0.4654], ["Si", 0.1667, 0.6667, 0.425], ["Si", 0.3333, 0.0, 0.425], ["Si", 0.1667, 0.1667, 0.425], ["Si", 0.3333, 0.5, 0.425], ["Si", 0.5, 0.8333, 0.425], ["Si", 0.5, 0.3333, 0.425], ["Si", 0.6667, 0.6667, 0.425], ["Si", 0.8333, 0.0, 0.425], ["Si", 0.6667, 0.1667, 0.425], ["Si", 0.8333, 0.5, 0.425], ["Si", 0.0, 0.8333, 0.425], ["Si", 0.0, 0.3333, 0.425], ["C", 1.0, 0.5, 0.4117], ["C", 0.1667, 0.8333, 0.4117], ["C", 0.0, 0.0, 0.4117], ["C", 0.1667, 0.3333, 0.4117], ["C", 0.3333, 0.6667, 0.4117], ["C", 0.3333, 0.1667, 0.4117], ["C", 0.5, 0.5, 0.4117], ["C", 0.6667, 0.8333, 0.4117], ["C", 0.5, 1.0, 0.4117], ["C", 0.6667, 0.3333, 0.4117], ["C", 0.8333, 0.6667, 0.4117], ["C", 0.8333, 0.1667, 0.4117], ["Si", 1.0, 0.5, 0.3711], ["Si", 0.1667, 0.8333, 0.3711], ["Si", 0.0, 0.0, 0.3711], ["Si", 0.1667, 0.3333, 0.3711], ["Si", 0.3333, 0.6667, 0.3711], ["Si", 0.3333, 0.1667, 0.3711], ["Si", 0.5, 0.5, 0.3711], ["Si", 0.6667, 0.8333, 0.3711], ["Si", 0.5, 1.0, 0.3711], ["Si", 0.6667, 0.3333, 0.3711], ["Si", 0.8333, 0.6667, 0.3711], ["Si", 0.8333, 0.1667, 0.3711], ["C", 0.1667, 0.6667, 0.3576], ["C", 0.3333, 0.0, 0.3576], ["C", 0.1667, 0.1667, 0.3576], ["C", 0.3333, 0.5, 0.3576], ["C", 0.5, 0.8333, 0.3576], ["C", 0.5, 0.3333, 0.3576], ["C", 0.6667, 0.6667, 0.3576], ["C", 0.8333, 0.0, 0.3576], ["C", 0.6667, 0.1667, 0.3576], ["C", 0.8333, 0.5, 0.3576], ["C", 0.0, 0.8333, 0.3576], ["C", 0.0, 0.3333, 0.3576], ["H", 0.1667, 0.6667, 0.3347], ["H", 0.3333, 0.0, 0.3347], ["H", 0.1667, 0.1667, 0.3347], ["H", 0.3333, 0.5, 0.3347], ["H", 0.5, 0.8333, 0.3347], ["H", 0.5, 0.3333, 0.3347], ["H", 0.6667, 0.6667, 0.3347], ["H", 0.8333, 0.0, 0.3347], ["H", 0.6667, 0.1667, 0.3347], ["H", 0.8333, 0.5, 0.3347], ["H", 0.0, 0.8333, 0.3347], ["H", 0.0, 0.3333, 0.3347], ["Si", 0.001, 0.4993, 0.9985], ["Si", 0.1675, 0.8391, 0.9977], ["Si", 0.9997, 0.0046, 0.9989], ["Si", 0.1652, 0.3345, 0.0001], ["Si", 0.3355, 0.6701, 0.007], ["Si", 0.3329, 0.165, 1.0], ["Si", 0.5043, 0.5033, 0.9999], ["Si", 0.666, 0.8321, 0.9987], ["Si", 0.4979, 0.9993, 0.999], ["Si", 0.6634, 0.3316, 0.9996], ["Si", 0.8345, 0.6702, 0.0013], ["Si", 0.8315, 0.1655, 0.9972], ["C", 0.1668, 0.67, 0.0121], ["C", 0.3322, 0.9996, 0.0132], ["C", 0.1679, 0.1691, 0.0131], ["C", 0.3347, 0.5015, 0.0133], ["C", 0.5016, 0.8353, 0.0142], ["C", 0.4987, 0.3339, 0.0132], ["C", 0.6672, 0.6676, 0.0138], ["C", 0.8323, 0.0006, 0.0127], ["C", 0.6659, 0.1669, 0.0126], ["C", 0.8335, 0.5005, 0.0129], ["C", 0.0021, 0.8369, 0.013], ["C", 0.999, 0.333, 0.0128], ["Si", 0.1661, 0.6676, 0.054], ["Si", 0.3329, 1.0, 0.0535], ["Si", 0.1662, 0.1666, 0.0535], ["Si", 0.3337, 0.4997, 0.0545], ["Si", 0.501, 0.8344, 0.0545], ["Si", 0.5001, 0.3332, 0.0536], ["Si", 0.6671, 0.667, 0.0539], ["Si", 0.8332, 0.0002, 0.053], ["Si", 0.6666, 0.1668, 0.0531], ["Si", 0.833, 0.4992, 0.0535], ["Si", 0.0008, 0.8347, 0.0534], ["Si", 0.9985, 0.3321, 0.0533], ["C", 0.1667, 0.5, 0.0673], ["C", 0.3333, 0.8333, 0.0673], ["C", 0.1667, 1.0, 0.0673], ["C", 0.3333, 0.3333, 0.0673], ["C", 0.5, 0.6667, 0.0673], ["C", 0.5, 0.1667, 0.0673], ["C", 0.6667, 0.5, 0.0673], ["C", 0.8333, 0.8333, 0.0673], ["C", 0.6667, 1.0, 0.0673], ["C", 0.8333, 0.3333, 0.0673], ["C", 0.0, 0.6667, 0.0673], ["C", 0.0, 0.1667, 0.0673], ["Si", 0.1667, 0.5, 0.1078], ["Si", 0.3333, 0.8333, 0.1078], ["Si", 0.1667, 1.0, 0.1078], ["Si", 0.3333, 0.3333, 0.1078], ["Si", 0.5, 0.6667, 0.1078], ["Si", 0.5, 0.1667, 0.1078], ["Si", 0.6667, 0.5, 0.1078], ["Si", 0.8333, 0.8333, 0.1078], ["Si", 0.6667, 1.0, 0.1078], ["Si", 0.8333, 0.3333, 0.1078], ["Si", 0.0, 0.6667, 0.1078], ["Si", 0.0, 0.1667, 0.1078], ["C", 0.1667, 0.6667, 0.1213], ["C", 0.3333, 0.0, 0.1213], ["C", 0.1667, 0.1667, 0.1213], ["C", 0.3333, 0.5, 0.1213], ["C", 0.5, 0.8333, 0.1213], ["C", 0.5, 0.3333, 0.1213], ["C", 0.6667, 0.6667, 0.1213], ["C", 0.8333, 0.0, 0.1213], ["C", 0.6667, 0.1667, 0.1213], ["C", 0.8333, 0.5, 0.1213], ["C", 0.0, 0.8333, 0.1213], ["C", 0.0, 0.3333, 0.1213], ["Si", 0.1667, 0.6667, 0.1617], ["Si", 0.3333, 0.0, 0.1617], ["Si", 0.1667, 0.1667, 0.1617], ["Si", 0.3333, 0.5, 0.1617], ["Si", 0.5, 0.8333, 0.1617], ["Si", 0.5, 0.3333, 0.1617], ["Si", 0.6667, 0.6667, 0.1617], ["Si", 0.8333, 0.0, 0.1617], ["Si", 0.6667, 0.1667, 0.1617], ["Si", 0.8333, 0.5, 0.1617], ["Si", 0.0, 0.8333, 0.1617], ["Si", 0.0, 0.3333, 0.1617], ["C", 1.0, 0.5, 0.1751], ["C", 0.1667, 0.8333, 0.1751], ["C", 0.0, 0.0, 0.1751], ["C", 0.1667, 0.3333, 0.1751], ["C", 0.3333, 0.6667, 0.1751], ["C", 0.3333, 0.1667, 0.1751], ["C", 0.5, 0.5, 0.1751], ["C", 0.6667, 0.8333, 0.1751], ["C", 0.5, 1.0, 0.1751], ["C", 0.6667, 0.3333, 0.1751], ["C", 0.8333, 0.6667, 0.1751], ["C", 0.8333, 0.1667, 0.1751], ["Si", 1.0, 0.5, 0.2156], ["Si", 0.1667, 0.8333, 0.2156], ["Si", 0.0, 0.0, 0.2156], ["Si", 0.1667, 0.3333, 0.2156], ["Si", 0.3333, 0.6667, 0.2156], ["Si", 0.3333, 0.1667, 0.2156], ["Si", 0.5, 0.5, 0.2156], ["Si", 0.6667, 0.8333, 0.2156], ["Si", 0.5, 1.0, 0.2156], ["Si", 0.6667, 0.3333, 0.2156], ["Si", 0.8333, 0.6667, 0.2156], ["Si", 0.8333, 0.1667, 0.2156], ["C", 0.1667, 0.6667, 0.2291], ["C", 0.3333, 0.0, 0.2291], ["C", 0.1667, 0.1667, 0.2291], ["C", 0.3333, 0.5, 0.2291], ["C", 0.5, 0.8333, 0.2291], ["C", 0.5, 0.3333, 0.2291], ["C", 0.6667, 0.6667, 0.2291], ["C", 0.8333, 0.0, 0.2291], ["C", 0.6667, 0.1667, 0.2291], ["C", 0.8333, 0.5, 0.2291], ["C", 0.0, 0.8333, 0.2291], ["C", 0.0, 0.3333, 0.2291], ["H", 0.1667, 0.6667, 0.2521], ["H", 0.3333, 0.0, 0.2521], ["H", 0.1667, 0.1667, 0.2521], ["H", 0.3333, 0.5, 0.2521], ["H", 0.5, 0.8333, 0.2521], ["H", 0.5, 0.3333, 0.2521], ["H", 0.6667, 0.6667, 0.2521], ["H", 0.8333, 0.0, 0.2521], ["H", 0.6667, 0.1667, 0.2521], ["H", 0.8333, 0.5, 0.2521], ["H", 0.0, 0.8333, 0.2521], ["H", 0.0, 0.3333, 0.2521], ["O", 0.0084, 0.0124, 0.9642], ["Y", 0.2579, 0.6585, 0.8439], ["Y", 0.9404, 0.1777, 0.7228], ["O", 0.8409, 0.1706, 0.6736], ["O", 0.2427, 0.7597, 0.6761], ["O", 0.5925, 0.4945, 0.8097], ["Y", 0.8679, 0.4858, 0.7161], ["O", 0.1609, 0.289, 0.9038], ["Y", 0.9972, 0.857, 0.9356], ["N", 0.5267, 0.9854, 0.682], ["O", 0.3329, 0.6589, 0.6261], ["O", 0.5749, 0.2366, 0.7879], ["N", 0.8761, 0.7275, 0.6847], ["Y", 0.0694, 0.3328, 0.6623], ["O", 0.2672, 0.1934, 0.8447], ["O", 0.6956, 0.5145, 0.7366], ["O", 0.5082, 0.0004, 0.6232], ["Y", 0.3966, 0.649, 0.6703], ["N", 0.157, 0.3595, 0.7088], ["O", 0.4528, 0.5059, 0.9033], ["N", 0.0041, 0.5029, 0.9622], ["O", 0.1068, 0.8659, 0.893], ["O", 0.6606, 0.3402, 0.9641], ["Y", 0.6595, 0.6485, 0.7085], ["Hf", 0.6598, 0.9917, 0.9407], ["O", 0.6297, 0.7931, 0.6734], ["O", 0.0205, 0.2858, 0.7707], ["N", 0.2776, 0.461, 0.8433], ["O", 0.7098, 0.8793, 0.9046], ["N", 0.4435, 0.4558, 0.6822], ["Y", 0.0321, 0.6677, 0.6508], ["O", 0.3538, 0.1944, 0.6196], ["Y", 0.6374, 0.9589, 0.8706], ["Hf", 0.8323, 0.4941, 0.9445], ["Y", 0.5277, 0.3965, 0.767], ["O", 0.3361, 0.1604, 0.9646], ["N", 0.4862, 0.8182, 0.8354], ["Y", 0.1652, 0.2766, 0.8122], ["N", 0.9568, 0.9634, 0.6228], ["Hf", 0.1493, 0.0831, 0.6401], ["Y", 0.5829, 0.8836, 0.7421], ["O", 0.246, 0.6234, 0.7964], ["O", 0.3972, 0.9341, 0.7486], ["O", 0.0018, 0.8202, 0.7762], ["Y", 0.8024, 0.253, 0.7768], ["O", 0.3833, 0.2218, 0.7356], ["Y", 0.7696, 0.7534, 0.6417], ["Y", 0.5521, 0.1735, 0.7091], ["Y", 0.2223, 0.0089, 0.7619], ["O", 0.863, 0.6499, 0.6194], ["O", 0.005, 0.031, 0.8154], ["Y", 0.1373, 0.9599, 0.8425], ["O", 0.7966, 0.9034, 0.7248], ["N", 0.5549, 0.036, 0.9037], ["O", 0.6545, 0.3283, 0.6202], ["Hf", 0.3163, 0.3528, 0.8759], ["O", 0.8019, 0.1599, 0.6218], ["N", 0.4929, 0.9846, 0.9631], ["N", 0.9808, 0.4673, 0.6249], ["N", 0.8285, 0.1621, 0.9603], ["Hf", 0.6768, 0.3756, 0.8239], ["O", 0.2712, 0.9573, 0.8058], ["O", 0.1756, 0.3464, 0.9651], ["O", 0.8621, 0.4514, 0.8033], ["O", 0.4134, 0.2285, 0.904], ["O", 0.6083, 0.7271, 0.7685], ["Y", 0.3382, 0.3306, 0.9391], ["N", 0.0787, 0.1008, 0.681], ["Hf", 0.5095, 0.3482, 0.652], ["O", 0.8225, 0.6513, 0.9145], ["O", 0.7144, 0.4633, 0.8617], ["Hf", 0.3602, 0.9658, 0.6549], ["Hf", 0.6723, 0.9917, 0.6532], ["O", 0.9717, 0.4662, 0.6779], ["Y", 0.9269, 0.6122, 0.8797], ["N", 0.0901, 0.6151, 0.7418], ["Hf", 0.9926, 0.922, 0.7068], ["Y", 0.8697, 0.917, 0.7778], ["Y", 0.4955, 0.0017, 0.8075], ["Hf", 0.2854, 0.2634, 0.7021], ["O", 0.3352, 0.413, 0.7797], ["N", 0.8674, 0.4114, 0.9069], ["N", 0.1828, 0.8848, 0.6265], ["Y", 0.0556, 0.6614, 0.7911], ["O", 0.053, 0.0586, 0.745], ["O", 0.8359, 0.6733, 0.9659], ["O", 0.3913, 0.6906, 0.7206], ["O", 0.5028, 0.5042, 0.9648], ["Y", 0.005, 0.3277, 0.9343], ["Hf", 0.2517, 0.7767, 0.7204], ["Y", 0.6269, 0.2623, 0.8902], ["O", 0.6556, 0.8501, 0.6202], ["O", 0.6291, 0.173, 0.8422], ["Y", 0.474, 0.62, 0.8079], ["O", 0.6908, 0.0174, 0.7806], ["N", 0.3594, 0.1458, 0.6727], ["Y", 0.6327, 0.6715, 0.9294], ["N", 0.6718, 0.361, 0.6775], ["N", 0.7721, 0.2508, 0.7311], ["O", 0.5377, 0.5168, 0.6234], ["O", 0.1597, 0.2878, 0.624], ["Hf", 0.801, 0.3283, 0.6486], ["O", 0.1677, 0.9119, 0.7181], ["Y", 0.3618, 0.0148, 0.9323], ["O", 0.0738, 0.7045, 0.8398], ["O", 0.1656, 0.8487, 0.9621], ["N", 0.6502, 0.823, 0.9629], ["Y", 0.2087, 0.4882, 0.752]]}, "definitions": "The barrier for holes is the channel's valence edge less the insulator's, and that for electrons is the insulator's conduction edge less the channel's. By our own rule, the glass's valence edge passes over one filled level for every 20 anions, which in oxides usually puts it 0.2 to 0.7 eV under the highest, and with nitrogen can put it further. Its conduction edge passes over up to as many empty levels that are spread over fewer than ten atoms.", "run_times": ["r²SCAN and HSE06 on the channel's crystal (8 atoms): 8 s on 16 vCPUs (Intel Xeon).", "melt, quench and vibrations of the glass with PET-MAD, 6 runs (97 atoms): 1,109 to 1,842 s each on 4 vCPUs (AMD EPYC).", "r²SCAN relaxation of the glass in the DFT code, 6 runs (97 atoms): 119 to 697 s each on 16 vCPUs (AMD EPYC, Intel Xeon).", "levels of the glass in the DFT code, once with HSE06 and twice with dielectric-dependent PBE0, 6 runs (97 atoms): 278 to 493 s each on 16 vCPUs (AMD EPYC, Intel Xeon).", "melt and quench of the insulator on the channel with PET-MAD, 10 runs (276 atoms): 1,181 to 1,949 s each on 16 vCPUs (AMD EPYC).", "r²SCAN relaxation of the stack in the DFT code, 10 runs (372 atoms): 397 to 1,478 s each on 16 vCPUs (AMD EPYC, Intel Xeon)."]}